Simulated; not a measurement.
{"formula": "Tl2AuAsBr6", "space_group": "P1", "property": "band gap", "method": {"name": "HSE06, without phonons or spin–orbit coupling, but for the values that name the coupling", "program": "dft", "known_error": "In our tests on ten halides of Tl or Pb, HSE06 without spin–orbit coupling missed the measured gap by 0.3 eV on average, either way."}, "notes": ["The change that spin–orbit coupling makes to the gap is from HSE06 made self-consistent with it.", "In our tests on five halides of Tl or Pb, HSE06's gap with the coupling was 0.4 to 1.0 eV narrower than the measured one.", "Coordinates of k are in the reciprocal axes of the conventional cell."], "caution": "The crystal's structure or ground state is in some doubt; see the notes after the results.", "values": {"band_gap_eV": 2.52, "gap_type": "direct", "valence_top_at": "zone-boundary point k = (0.5, 0.5, −0.5)", "conduction_bottom_at": "zone-boundary point k = (0.5, 0.5, −0.5)", "least_direct_gap_eV": 2.52, "band_gap_with_spin_orbit_eV": 2.36, "gap_type_with_spin_orbit": "indirect, but nearly direct", "least_direct_gap_with_spin_orbit_eV": 2.39}, "structure": {"cell": {"a": 7.538, "b": 7.316, "c": 7.655, "alpha": 114.01, "beta": 119.98, "gamma": 95.56}, "sites": [["Tl", "1a", 0, 0, 0], ["Tl", "1a", 0.4664, 0.4278, 0.8792], ["Au", "1a", 0.9708, 0.7006, 0.1935], ["As", "1a", 0.7135, 0.2216, 0.4083], ["Br", "1a", 0.0362, 0.4681, 0.9178], ["Br", "1a", 0.4605, 0.0323, 0.4746], ["Br", "1a", 0.4803, -0.0345, 0.9721], ["Br", "1a", 0.5462, 0.4933, 0.4049], ["Br", "1a", 0.9554, 0.949, 0.5068], ["Br", "1a", 1.044, 0.4104, 0.4132]], "relaxed_in": "r²SCAN+rVV10", "starting_structure": "a calculated one from the Alexandria database"}, "ground_state": {"method": "r²SCAN+rVV10", "program": "dft", "energy_above_hull_meV_per_atom": 34, "band_gap_eV": 2.01, "band_gap_with_spin_orbit_eV": 1.86, "magnetic_order": "none"}, "notes_on_the_results": {"notes": ["The valence bands are as high at a point near k = (−0.41, 0.39, 0.41), to within 0.01 eV.", "The remaining notes are on the crystal's structure and ground state.", "The crystal's relaxation moved far from the starting structure.", "The crystal's strongest bonds, judged by their lengths, formed layers before its relaxation, and now form a three-dimensional network."]}, "run_times": {"this_property": ["HSE06 single point with band energies, 2 runs (10 atoms): 17 s (3×3×3 k-mesh, bands at 4 k-points) and 66 s (36 k-points, bands at 7 k-points) on 16 vCPUs (Intel Xeon).", "HSE06+SOC single point with band energies (10 atoms, 3×3×3 k-mesh, bands at 4 k-points): 5.9 min on 16 vCPUs (Intel Xeon).", "Together these used 1.9 vCPU-hours."]}}